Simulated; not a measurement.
{"formula": "W3Al", "space_group": "Cmcm", "property": "electric field gradients and quadrupole couplings", "method": {"name": "r²SCAN", "program": "dft", "known_error": "In our tests on 74 crystals, 83 quadrupole couplings of various elements lay typically 10% from the measured ones, and within 25% four times in five, though small ones can be far off."}, "notes": ["The gradients are for atoms at rest. Vzz is the tensor's principal value of largest size. A coupling is the size of eQVzz/h, for the isotope's tabulated quadrupole moment Q (Stone, IAEA, INDC(NDS)-0833, 2021). A site's number counts its element's sites in the structure's order.", "Spin–orbit coupling is left out, which can move the gradients at and beside W. In our tests it moved some heavy elements' by next to nothing, and Bi's in Bi₂Se₃ by over half.", "We haven't compared a gradient at W1 and W2 with measurement, so the known error doesn't cover it."], "caution": "Some of these results are doubtful; see the notes after them.", "structure": {"cell": {"a": 8.894, "b": 6.279, "c": 4.454}, "sites": [["W", "4c", 0, 0.1192, 0.25], ["W", "8g", 0.2445, 0.3692, 0.25], ["Al", "4c", 0, 0.6276, 0.25]], "relaxed_in": "r²SCAN", "starting_structure": "a calculated one from the Alexandria database"}, "values": {"sites": {"W1": {"Vzz_1e21_V_per_m2": -13.7, "asymmetry": 0.97}, "W2": {"Vzz_1e21_V_per_m2": 21.8, "asymmetry": 0.26}, "Al": {"Vzz_1e21_V_per_m2": -1.55, "asymmetry": 0.88, "Vzz_axis": "along a", "isotope": "27Al", "quadrupole_coupling_size_MHz": 5.48, "highest_NQR_line_MHz": 1.48}}}, "ground_state": {"method": "r²SCAN", "program": "dft", "energy_above_hull_meV_per_atom": 78, "magnetic_order": "none"}, "notes_on_the_results": {"notes": ["By Löwdin's projections, Al's p orbital along the axis of Vzz holds 0.91 electrons, and the two across it 0.81 each on average. These counts move charge from anions to cations, so they compare only between sites with like neighbours, and to about 0.03 electron. In our tests an imbalance of under 0.2 electron followed the gradient poorly.", "At W1 and W2, a coarser mesh of k-points may change the gradient by up to a quarter, or by 0.04 × 10²¹ V/m² where it is small.", "Where the asymmetry is near 1, Vzz's sign and axis say little.", "The remaining notes are on the crystal's structure and ground state.", "The crystal lies 78 meV per atom above another structure of this formula, one built by analogy with a form of Mo₃Al, in space group Pm-3n."]}, "run_times": {"this_property": ["r²SCAN single point with electric field gradients, 2 runs (8 atoms): 11 s (1,400 k-points) and 20 s (3,042 k-points) on 16 vCPUs (Intel Xeon).", "r²SCAN single point (8 atoms, 672 k-points): 31 s on 4 vCPUs (Intel Xeon).", "Together these used 10 vCPU-minutes."]}}